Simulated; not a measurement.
{"formula": "FeBe5", "space_group": "F-43m", "property": "surface energy and work function", "of": {"face": "(1 1 0)", "terminations": ["2 Be, with FeBe3 at 1.04 Å beneath it as cut", "FeBe3, with 2 Be at 1.04 Å beneath it as cut"]}, "method": {"name": "r²SCAN on a slab", "program": "dft", "known_error": "In our r²SCAN tests on four faces of Fe and Ni, work functions were 0.25 to 1.0 eV too low, and Fe's mean surface energy matched measurement; other magnets' are untested."}, "notes": ["The slab was started in the crystal's magnetic order, and no other was tried at the face.", "The surface stress is rough: in our test on one face of a metal, it went from 0.8 to 1.9 N/m with the mesh and the thickness.", "The moments are sizes, for each element's outermost atoms, however deep those lie. Each is within a sphere whose radius is about 0.4 of its atom's shortest bond, so a change in that bond at the face changes the value by that alone.", "The cut breaks 53.4 Be–Be (2.05 to 2.46 Å) and 37.0 Fe–Be (2.42 to 2.54 Å) bonds per nm², for the two new faces together.", "The slab's two sides differ, so its energy and stress are their means, and any pair of numbers is in the order of the terminations.", "The slab is bare and stoichiometric. A learned potential (PET-OMat) chose its cut and starting positions, from which r²SCAN relaxed it, with its middle held. A reconstruction may have been missed, and no other thickness was tried.", "The remaining notes are on the crystal's structure and ground state.", "A real form can lie above another if it is made at high pressure or temperature. DFT can also misrank two forms, as r²SCAN puts rutile above anatase, and hcp Co above bcc.", "r²SCAN puts the magnetic metals Cr, Fe and Co too low in energy beside many of their compounds, so one that has been made can seem unstable, most of all where that element is among its competing phases.", "r²SCAN can give a metal moments that are too large, or that the real one lacks, and can choose the wrong order."], "caution": "The crystal's structure or ground state is in some doubt; see the notes after the results.", "structure": {"cell": {"a": 5.871}, "sites": [["Fe", "4a", 0, 0, 0], ["Be", "4c", 0.25, 0.25, 0.25], ["Be", "16e", 0.6256, 0.6256, 0.6256]], "relaxed_in": "r²SCAN", "starting_structure": "a calculated one from the Materials Project", "slab": {"atoms": 72, "thickness_A": 12.5, "surface_cell": {"a": 7.18, "b": 7.18, "gamma": 70.8}}}, "values": {"mean_surface_energy_J_per_m2": 2.24, "work_function_eV": [4.36, 4.44], "mean_tensile_surface_stress_averaged_over_directions_N_per_m": 1.6, "outer_atoms_move_out_from_slab_middle_A": [{"Be": -0.08}, {"Be": {"least": -0.39, "greatest": -0.12}, "Fe": -0.02}], "moment_within_spheres_of_topmost_atoms_μB": [{"Fe": 1.89}, {"Fe": 2.75}], "their_moment_within_spheres_in_the_crystal_μB": [{"Fe": 2.3}, {"Fe": 2.3}]}, "ground_state": {"method": "r²SCAN", "program": "dft", "energy_above_hull_meV_per_atom": 77, "magnetic_order": "antiferromagnetic"}, "notes_on_the_results": {"notes": ["Another cut of this face gives 2.3 J/m².", "The remaining notes are on the crystal's structure and ground state.", "Another structure of this formula, one from Alexandria in space group Cmmm, lies 29 meV per atom below the crystal.", "In its magnetic order, a distortion strains the crystal by up to 0.3% and shifts atoms by up to 0.02 Å, which is averaged out in the structure that is given."]}, "run_times": {"this_property": ["The learned potential PET-OMat, first guess at the structure, which DFT may not use (24 atoms): 10 s on 4 vCPUs (Intel Xeon).", "The learned potential PET-OMat, screening and relaxations of candidate slabs, 4 runs: from 40 s (at most 96 atoms, 1 face) to 3.4 min (at most 96 atoms, 4 faces) on 16 vCPUs (AMD EPYC), summing to 7.1 min.", "r²SCAN relaxation in a fixed cell, 5 runs (spin-polarised, cell with vacuum): from 2.1 min (48 atoms, 49 k-points, 4 steps) to 7.0 min (96 atoms, 28 k-points, 6 steps) on 16 vCPUs (Intel Xeon), summing to 23 min.", "r²SCAN single point, 9 runs (spin-polarised): from 51 s (24 atoms, 1,024 k-points) to 8.0 min (48 atoms, 600 k-points) on 16 vCPUs (Intel Xeon), summing to 34 min.", "Together these used 17 vCPU-hours.", "These runs were for 5 cuts of its faces together."]}}